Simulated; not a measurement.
{"formula": "C32H28N2S4", "space_group": "P-1", "property": "effective masses", "method": {"name": "r²SCAN+rVV10 without spin–orbit coupling or phonons, as the bare bands' conductivity masses, averaged over each edge's carriers at 300 K", "program": "The DFT code and BoltzTraP2 26.3.1"}, "notes": ["A carrier's mass is the harmonic mean over directions.", "The distance to the next band is the least at one k-point, among the states within 0.1 eV of the edge.", "A density-of-states mass gives the effective density of states at 300 K, and can lie under the conductivity mass where a band isn't parabolic.", "Values are capped at 50 mₑ. A heavier mass is only rough, and the interpolation's noise can make it far too light.", "Coordinates of k are in the reciprocal axes of the conventional cell.", "The remaining notes are on the crystal's structure and ground state.", "In a crystal of molecules, the gap in r²SCAN+rVV10 was typically 35 to 45% narrower than by G₀W₀ in our tests."], "values": {"electron_mass_mₑ": 12, "electron_masses_by_direction_mₑ": {"at 4° from b": 4.7, "at 13° from the normal to the bc plane": 27, "normal to the ab plane": "over 50"}, "electron_density_of_states_mass_mₑ": 9.9, "effective_density_of_conduction_states_at_300_K_per_cm3": 7.8e+20, "conduction_bottom_at": "zone-boundary point k = (0.5, −0.5, 0)", "distance_to_the_next_conduction_band_eV": 0.27, "hole_mass_mₑ": 14, "hole_masses_by_direction_mₑ": {"at 10° from the normal to the bc plane": 8.2, "at 7° from [011]": 12, "at 22° from [01−1]": "over 50"}, "hole_density_of_states_mass_mₑ": 12, "effective_density_of_valence_states_at_300_K_per_cm3": 1e+21, "valence_top_at": "zone-boundary point k = (−0.5, 0.5, 0.5)", "distance_to_the_next_valence_band_eV": 0.01}, "structure": {"cell": {"a": 6.329, "b": 9.565, "c": 11.847, "alpha": 90.08, "beta": 103.27, "gamma": 106.97}, "sites": [["C", "2i", 0.0109, 0.189, 0.2504], ["C", "2i", 0.0529, 0.4289, 0.3342], ["C", "2i", 0.1397, 0.3355, 0.2813], ["C", "2i", 0.1616, 0.6216, 0.6427], ["C", "2i", 0.1692, 0.1932, 0.5679], ["C", "2i", 0.2041, 0.8615, 0.726], ["C", "2i", 0.2095, 0.2602, 0.6779], ["C", "2i", 0.2564, 0.163, 0.0896], ["C", "2i", 0.2891, 0.7675, 0.6729], ["C", "2i", 0.3389, 0.6915, 0.0087], ["C", "2i", 0.3375, 0.1471, 0.5356], ["C", "2i", 0.3861, 0.0783, 0.0427], ["C", "2i", 0.4111, 0.7637, 0.2754], ["C", "2i", 0.4207, 0.2837, 0.7565], ["C", "2i", 0.4265, 0.8536, 0.003], ["C", "2i", 0.454, 0.8319, 0.3856], ["H", "2i", 0.0061, 0.1763, 0.507], ["H", "2i", 0.0778, 0.2945, 0.704], ["H", "2i", 0.1567, 0.5414, 0.3592], ["H", "2i", 0.1281, 0.1849, 0.0183], ["H", "2i", 0.1751, 0.6632, 0.0319], ["H", "2i", 0.2273, 0.5482, 0.6009], ["H", "2i", 0.2487, 0.7498, 0.2147], ["H", "2i", 0.3048, 0.9749, 0.7497], ["H", "2i", 0.3084, 0.3778, 0.2658], ["H", "2i", 0.3155, 0.6323, 0.9256], ["H", "2i", 0.3039, 0.0945, 0.4496], ["H", "2i", 0.3223, 0.8685, 0.4095], ["H", "2i", 0.3707, 0.2676, 0.1323], ["H", "2i", 0.457, 0.8093, 0.6564], ["N", "2i", 0.317, 0.9333, 0.0451], ["S", "2i", 0.1091, 0.0568, 0.1912], ["S", "2i", 0.4605, 0.3804, 0.8904]], "relaxed_in": "r²SCAN+rVV10", "starting_structure": "a measured one from the Crystallography Open Database"}, "ground_state": {"method": "r²SCAN+rVV10", "program": "dft", "energy_above_hull_meV_per_atom": 180, "magnetic_order": "none"}, "notes_on_the_results": {"notes": ["Electrons, whose edge lies at the zone-boundary point k = (0.5, −0.5, 0): 4.71 mₑ at 4° from b, 26.9 at 13° from the normal to the bc plane and 120 normal to the ab plane, with a harmonic mean of 11.6. Their density-of-states mass, with all bands and valleys, is 9.86 mₑ. At the edge's own wavevector, the next band lies 0.27 eV higher. Among the states within 0.1 eV of the edge, that vertical distance is no smaller.", "Holes, whose edge lies at the zone-boundary point k = (−0.5, 0.5, 0.5): 8.21 mₑ at 10° from the normal to the bc plane, 12.5 at 7° from [011] and 55 at 22° from [01−1], with a harmonic mean of 13.7. Their density-of-states mass, with all bands and valleys, is 11.7 mₑ. At the edge's own wavevector, the next band lies 0.07 eV lower. Among the states within 0.1 eV of the edge, that vertical distance falls to about 0.01 eV."], "on_the_method": {"known_error": "We have no test on crystals of molecules or on bands as narrow as its electrons' and holes', whose masses depend strongly on the functional, and whose real carriers often hop as small polarons."}}, "run_times": {"this_property": ["r²SCAN+rVV10 single point with band energies, 5 runs (66 atoms, 16 k-points): from 10 s (bands at 1 k-point) to 1.8 min (bands at 320 k-points) on 16 vCPUs (Intel Xeon), summing to 5.4 min.", "BoltzTraP2, band interpolation and Boltzmann transport (66 atoms, 6 bands, 307 irreducible k-points): 3 s on 4 vCPUs (AMD EPYC).", "Together these used 87 vCPU-minutes."]}}